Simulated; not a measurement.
{"formula": "Ti2Cu", "space_group": "I4/mmm", "property": "core-level shift in X-ray photoemission", "of": {"line": "Cu 2p", "reference": "copper, in space group 225"}, "method": {"name": "r²SCAN without spin–orbit coupling, with a core electron lifted to the Fermi level on one atom in a supercell of 27 atoms, and the valence electrons relaxed (ΔSCF). Our own script subtracts the reference crystal's result", "program": "VASP 6.6.1", "known_error": "In our tests on 43 lines of metals it missed the measured shifts by 0.3 eV on average, and Pd's and Pt's in intermetallics were about 0.6 too high."}, "notes": ["A positive shift is a higher binding energy than the reference's. The initial-state part is from the level's depth in the ground state, and the screening part is positive where the hole is screened less well than in the reference. Satellites, vibrations and surfaces are left out.", "The level's depth is from the crystal's own cell, and the screening part from two runs of the supercell with the same settings, with the hole and without. There the hole's atom is a species of its own, and the others may have softer PAW files.", "The reference was calculated at its measured structure."], "values": {"binding_energy_from_the_fermi_level_eV": 933.17, "binding_energy_shift_eV": 0.47, "initial_state_part_eV": 0.78, "screening_part_eV": -0.31, "counted_from": "the Fermi level", "reference_counted_from": "the Fermi level"}, "structure": {"cell": {"a": 2.922, "c": 10.681}, "sites": [["Ti", "4e", 0, 0, 0.3387], ["Cu", "2a", 0, 0, 0]], "relaxed_in": "r²SCAN", "starting_structure": "a calculated one from the Materials Project"}, "ground_state": {"method": "r²SCAN", "program": "our DFT code", "energy_above_hull_meV_per_atom": 0, "magnetic_order": "none"}, "run_times": {"this_property": ["VASP, r²SCAN ground state with its core levels, 2 runs: 18 s (1 atom, 26×26×26 k-mesh) and 65 s (3 atoms, 4,608 k-points) on 16 vCPUs (AMD EPYC).", "VASP, r²SCAN ΔSCF core-level binding energy from a ground state and a core-hole run, 2 runs (27 atoms): 3.9 min (4×4×4 k-mesh) and 5.5 min (75 k-points) on 16 vCPUs (AMD EPYC).", "Together these used 2.9 vCPU-hours.", "Its runs, timed or not, include those on its reference."]}}